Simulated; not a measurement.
{"formula": "BaMg2Ir2", "space_group": "I4/mmm", "property": "plasma frequency and Fermi velocity", "method": {"name": "r²SCAN", "program": "The DFT code and BoltzTraP2 26.3.1", "known_error": "In our tests on 28 metals, its plasma frequencies missed the measured ones by 13% in the median and were mostly too high, most of all in the magnets Fe and FeSn, at 1.7 and 2.6 times the measured."}, "notes": ["BoltzTraP2 interpolated the bands from 3159 irreducible k-points. The sums over the Fermi surface are at 300 K, without spin–orbit coupling. The plasma frequency is Drude's, unscreened. All electrons are taken to have one mean free path λ, which isn't calculated. Correlations that make electrons heavier are left out."], "structure": {"cell": {"a": 4.478, "c": 11.041}, "sites": [["Ba", "2a", 0, 0, 0], ["Mg", "4d", 0, 0.5, 0.25], ["Ir", "4e", 0, 0, 0.3893]], "relaxed_in": "r²SCAN", "starting_structure": "a calculated one from the Open Quantum Materials Database"}, "values": {"plasma_frequency_eV": 1.54, "rms_fermi_velocity_1e5_m_per_s": 3.83, "resistivity_times_mean_free_path_1e-16_ohm_m2": 91.5, "lowest_plasma_frequency_eV": 1.04, "highest_plasma_frequency_eV": 2.24, "resistivity_times_mean_free_path_along_best_axis_1e-16_ohm_m2": 44.9, "resistivity_times_mean_free_path_along_worst_axis_1e-16_ohm_m2": 190}, "ground_state": {"method": "r²SCAN", "program": "dft", "energy_above_hull_meV_per_atom": 72, "magnetic_order": "none"}, "notes_on_the_results": {"notes": ["The plasma frequency is 1.04 eV in the ab plane and 2.24 along c, with a root mean square of 1.54. On their own k-mesh, these sums have 0.14 states per eV and atom at the Fermi level.", "The resistivity times λ is 190 × 10⁻¹⁶ Ω m² in the ab plane and 44.9 along c, with a harmonic mean of 91.5.", "The remaining notes are on the crystal's structure and ground state.", "Spin–orbit coupling takes the ground state's density of states at the Fermi level from 0.16 to 0.20 per eV per atom."]}, "run_times": {"this_property": ["r²SCAN single point with band energies, 6 runs (5 atoms, 400 k-points): from 9 s (bands at 180 k-points) to 25 s (bands at 320 k-points) on 4 vCPUs (AMD EPYC), summing to 1.7 min.", "r²SCAN single point with band energies, 4 runs (5 atoms, 400 k-points): from 10 s (bands at 444 k-points) to 18 s (bands at 1,579 k-points) on 16 vCPUs (AMD EPYC), summing to 51 s.", "BoltzTraP2, band interpolation and Boltzmann transport, 5 runs (5 atoms, 4 bands): from 4 s (89 irreducible k-points) to 69 s (3,159 irreducible k-points) on 4 vCPUs, summing to 92 s.", "Together these used 26 vCPU-minutes."]}}